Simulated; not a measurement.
{"formula": "InGa2Sb3", "space_group": "Cc", "property": "point defect", "of": {"defect": "interstitial Ga"}, "method": {"name": "r²SCAN+rVV10 supercell at one k-point, searched from several starting structures in PBEsol, corrected for its size, and set against HSE06's band edges", "program": "VASP 6.6.1, with our DFT code for the band edges and the permittivity, and pydefect 0.10.1 for the correction", "known_error": "This sort of defect wasn't checked systematically, but donors' levels deeper than 0.1 eV were 0.4 eV from measured ones on average, and anion vacancies' 0.6 eV; formation energies were 0.5 eV off for Schottky and Frenkel pairs, nearly all in halides, and a like calculation of neutral oxygen vacancies was 0.8 eV off."}, "notes": ["The remaining notes are on the crystal's structure and ground state.", "The ground state's two gaps alone don't show whether spin–orbit coupling has inverted the bands.", "With spin–orbit coupling a gap in r²SCAN+rVV10 is usually too narrow, unless the bands are inverted, so it needn't be nearer the real one than the gap without."], "caution": "Some of these results are doubtful; see the notes after them.", "structure": {"cell": {"a": 7.64, "b": 13.249, "c": 7.629, "beta": 109.3}, "sites": [["In", "4a", 0, 0.0855, 0], ["Ga", "4a", 0.0002, 0.4168, -0.0002], ["Ga", "4a", 0.4995, 0.246, 0.9993], ["Sb", "4a", 0.3652, 0.4079, 0.1119], ["Sb", "4a", 0.3684, 0.2412, 0.6294], ["Sb", "4a", 0.3898, 0.0817, 0.1312]], "relaxed_in": "r²SCAN+rVV10", "starting_structure": "a calculated one from the Alexandria database"}, "values": {"host_band_gap_eV": 0.64, "stable_charges": [1, 0], "further_charges_may_be_stable": true, "transition_levels": [{"charges": "+1/0", "above_valence_band_eV": 0.64, "below_conduction_band_eV": 0.0, "kind": "shallow donor"}], "formation_energy_with_fermi_level_at_valence_band_top_eV": {"+1": 1.3, "0": 1.94}, "formation_energy_with_fermi_level_in_mid_gap_eV": 1.62, "growth_for_these_energies": {"favours_the_defect": "most", "chemical_potentials_from_elements_at_0_K_eV": {"Ga": -0.01}, "in_equilibrium_with": ["the phases into which the crystal would decompose, in its place", "elemental In", "solid GaSb from the Materials Project", "solid InSb from the Materials Project"]}, "opposite_growth": {"chemical_potentials_from_elements_at_0_K_eV": {"Ga": -0.41}, "in_equilibrium_with": ["the phases into which the crystal would decompose, in its place", "elemental Sb", "solid GaSb from the Materials Project"], "adds_to_formation_energy_eV": 0.4}}, "ground_state": {"method": "r²SCAN+rVV10", "program": "our DFT code", "energy_above_hull_meV_per_atom": 7, "magnetic_order": "none"}, "notes_on_the_results": {"notes": ["Charges from +3 to +1 were calculated, in a supercell of 48 atoms whose images lie 11.7 Å apart. There, at one mean-value k-point, away from Γ, VASP relaxed six defect structures with PBEsol, and then, with r²SCAN+rVV10, the best at each charge that the defect held. A relaxation stops, often at its first step in the second functional, once it is predicted to gain under 4 meV more in the first or 8 meV in the second, and that gain is counted. One that runs out of steps may have up to 50 meV left. The size correction (after Kumagai and Oba) uses a static permittivity of 14.4 to 15.1 by axis, from our DFT code's perturbation theory with r²SCAN. That functional gives this crystal a direct gap of only 0.32 eV, so the permittivity is a rough one, from a coarse k-mesh that avoids the points of high symmetry.", "Aligned by the mean electrostatic potential, HSE06's valence-band top lies 0.14 eV below r²SCAN+rVV10's, and its conduction-band bottom 0.20 eV above r²SCAN+rVV10's, whose gap is 0.31 eV with the supercell's settings. These values leave out spin–orbit coupling, which narrows the ground state's gap by 0.22 eV. Unless it is said below, a deep level stays put while those edges move, so its depth changes by that edge's shift.", "The level (+1/0) is shallow: no supercell had that charge, and a hydrogen-like model with a calculated band mass of 0.052 free-electron masses binds it by under 0.01 eV.", "At a charge of +1, it has 2 Ga at 2.83 Å, 2 In at 2.93 Å and 6 Sb at 3.08 to 3.29 Å.", "These energies put the crystal 7 meV per atom above its competing phases of other formulas, which is within the functional's error, so it is taken as level with them, which narrows the chemical potentials' range or fixes them. From its element at 0 K, whatever else that would form, it costs 0.01 eV less.", "No run was made at a charge of 0, so a deeper state there isn't ruled out. No run was made at a negative charge, since the search stops where PBEsol shows no level of the defect's own for more electrons, so such a state isn't ruled out.", "Only its likeliest places were calculated, so a lower one may have been missed. With so narrow a gap in r²SCAN the bands are far from parabolic, so the band mass is rough, and so is a shallow level's depth. Only the nearest neighbours are listed, so longer bonds may be left out.", "The remaining notes are on the crystal's structure and ground state.", "In r²SCAN+rVV10, a gap as narrow as this crystal's is often half the real one, or less."]}, "run_times": {"this_property": ["Our DFT code, r²SCAN single point, 2 runs (12 atoms): 6 s (3×3×3 k-mesh) and 38 s (5×5×5 k-mesh) on 4 vCPUs.", "Our DFT code, r²SCAN single point with band energies, 4 runs (12 atoms, 4×4×4 k-mesh): from 13 s (bands at 4 k-points) to 68 s (bands at 94 k-points) on 4 vCPUs, summing to 1.9 min.", "Our DFT code, HSE06 single point with band energies (12 atoms, 36 k-points, bands at 1 k-point): 3.6 min on 16 vCPUs (Intel Xeon).", "Our DFT code, r²SCAN DFPT permittivity and Born charges with their ground state (12 atoms, 3×3×3 k-mesh): 8.5 min on 4 vCPUs (AMD EPYC 9R45).", "Our DFT code, r²SCAN DFPT Γ-point phonons with their ground state (12 atoms, 3×3×3 k-mesh): 3.0 min on one H100 GPU.", "pydefect, finite-size charge corrections, 7 runs: 2 to 3 s each on 4 vCPUs (AMD EPYC), summing to 17 s.", "Its runs, timed or not, include those on the perfect crystal, and any on an element, but not those behind its hull of competing phases."]}}